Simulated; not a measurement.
{"material": "amorphous SiO₂/largely crystalline HfO₂ with an oxide layer of 75% Ti and 25% Mo", "family": "dipole layers between amorphous silica and largely crystalline hafnia", "design": {"dopant": "Ti", "codopant": "Mo", "share": 25}, "added_cations_1e14_per_cm2": {"Mo": 1.81, "Ti": 5.44}, "method": "Learned potentials made this structure. NEP89 quenched the two films, and PET-MAD relaxed them, and then, with every mass set to 25 u, melted the middle of the stack at 5000 K, held it at 3200 K for 4.5 ps, cooled it to 1400 K in 9 ps and then to 100 K, and relaxed it. r²SCAN at 500 eV (PAW, Γ point, dipole correction) then relaxed it for up to 12 steps, towards 0.12 eV/Å. Atoms tagged 0 stayed where the potentials put them, and those tagged 2 moved as one body. The undoped stacks' and crystalline oxides' values were calculated beforehand in the DFT code, with the same PAW files. A threshold shift is the vacuum step of a blank, which is the same stack with a layer of HfO₂, less this stack's.", "check_against_measurements": "This method missed its check: for six elements, differences between mean shifts were 0.32 V off, where 0.25 was allowed and predicting no change gives 0.44. That supports a large change's direction, and not its size. The other quantities are unchecked. No measured shift was compared for Mo. Measured with Ti alone, in other stacks: about +0.25 V for 1 nm of its oxide (Maeng et al., Applied Physics Letters 96, 082905, 2010).", "limits": "There is no silicon channel, gate metal or fixed charge, and the layer was put at the interface by hand. The potentials have no explicit long-range electrostatics. PET-MAD's energies favour large dipoles more than r²SCAN's do, so it probably exaggerates differences between layers. The slab's free faces can set its gap. The melt's height is fixed by an assumed volume for each oxide, which the added thickness mostly repeats.", "note": "This is one small glass. Its step scatters from glass to glass by 0.6 to 1.2 V, depending on the layer, so only the mean of many is a prediction. A state's shares are as the DFT code divides it among the atoms, and another division would give other shares.", "zero_of_the_shifts": "The blank only adds HfO₂ to HfO₂, which should shift nothing, yet its vacuum step lies 0.26 ± 0.05 V from that of the stack with no layer, for an unknown cause. So the zero of these shifts is unsure by about that much, and those from the blank were mostly more negative than the measured ones. This layer's mean shift is negative from the blank and positive from the stack with no layer, so the calculation doesn't show which way it moves a threshold.", "threshold_shift_of_all_cells_V": {"mean": -0.128, "standard_error": 0.061, "cells": 125, "mean_from_the_stack_with_no_layer": 0.131}, "r2SCAN": {"vacuum_step_hafnia_less_silica_eV": -1.629, "slab_gap_eV": 2.35, "highest_filled_state_shares": {"Si": 0.0, "O": 0.95, "Hf": 0.05, "Ti": 0.0, "Mo": 0.0}, "lowest_empty_state_shares": {"Si": 0.0, "O": 0.34, "Hf": 0.01, "Ti": 0.17, "Mo": 0.48}, "threshold_shift_V": -0.303, "largest_force_left_eV_per_angstrom": 0.105, "dopants": {"Mo": {"effective_coordination_number": 4.1, "oxygen_bond_angstrom": 1.793, "share_of_its_oxygens_on_Si": 0.0, "share_of_its_oxygens_on_Hf": 0.33}, "Ti": {"effective_coordination_number": 4.68, "oxygen_bond_angstrom": 1.89, "share_of_its_oxygens_on_Si": 0.13, "share_of_its_oxygens_on_Hf": 0.48}}, "Si_O_Si_bridges": 46, "oxygens_on_one_Si": 4, "O_O_bonds": 0}, "structure_from_the_learned_potentials": {"cell_angstrom": [10.5, 10.5, 29.0], "elements": "Si O O O O Si Si O O O Si O Si O O Si Si O Si Si O O O O O O O Si O O Si O O O O O O O Si O Si Si O O Si O Si O O O O Si O O O O Si O O O Si O O Si O O Si O O Si Si Si O Hf Hf O O O O O O O O Hf O Hf O O O O O Hf O Hf O Hf O O O O O Hf Hf O O Hf Hf O O O O O Hf Hf O O O O Hf Hf O O O O Hf Hf O O O O Hf Hf O O Hf Hf O Hf Hf O O O Hf O O Ti O Ti Ti O O Ti O O O O O Mo Ti O O Ti O O O O Mo O O O", "tags": "00000101101101110010101010110010110000110110010101101101111000011010010022122212111111222121212112212111221211122211112212211211122222211221221111111111111111111111111111", "positions_angstrom": [[2.89, 8.423, 5.579], [7.888, 6.806, 5.927], [8.286, 2.009, 6.906], [9.665, 8.575, 5.431], [4.387, 8.602, 5.004], [9.132, 1.221, 12.313], [6.776, 9.222, 8.461], [4.179, 3.532, 9.573], [5.124, 5.188, 14.991], [8.072, 8.752, 7.597], [9.289, 8.911, 13.634], [9.765, 3.648, 9.607], [1.938, 3.24, 6.646], [7.229, 10.433, 9.414], [5.64, 4.595, 12.029], [9.146, 5.151, 9.637], [1.843, 8.073, 8.12], [3.144, 2.26, 6.167], [6.989, 5.49, 11.867], [1.388, 6.0, 6.121], [5.841, 1.823, 10.368], [4.971, 0.527, 5.414], [7.886, 9.043, 14.44], [1.742, 9.541, 5.222], [7.761, 5.11, 10.495], [8.966, 5.626, 8.116], [7.873, 5.036, 13.163], [9.287, 4.261, 13.469], [0.643, 9.047, 7.579], [0.4, 2.81, 6.342], [0.093, 2.253, 9.789], [2.182, 4.626, 5.883], [4.125, 7.385, 11.132], [10.368, 5.159, 12.64], [7.006, 9.18, 5.169], [5.868, 2.868, 5.858], [1.496, 6.551, 7.652], [10.315, 5.756, 5.823], [10.466, 6.604, 11.896], [6.174, 8.043, 9.432], [8.16, 8.385, 6.002], [6.555, 0.432, 10.814], [9.191, 2.684, 13.04], [10.125, 0.452, 5.951], [8.85, 5.644, 6.492], [1.584, 2.722, 10.416], [0.329, 9.528, 6.041], [2.145, 8.032, 9.672], [4.987, 1.571, 7.918], [9.97, 1.327, 10.942], [1.528, 7.066, 11.95], [9.874, 1.693, 6.923], [10.082, 6.278, 10.343], [5.666, 9.652, 11.377], [2.157, 7.042, 5.144], [6.57, 7.071, 11.857], [5.611, 8.048, 10.962], [2.522, 5.35, 10.232], [7.591, 0.852, 11.96], [5.635, 9.435, 7.334], [4.702, 1.822, 6.325], [6.578, 3.609, 8.22], [3.113, 8.473, 7.196], [2.618, 6.904, 10.757], [9.691, 10.42, 13.116], [1.97, 3.516, 8.231], [2.588, 3.815, 9.682], [10.328, 1.296, 8.408], [8.047, 4.34, 6.028], [5.443, 2.668, 9.039], [7.188, 3.207, 6.75], [5.518, 9.542, 5.72], [3.492, 2.134, 22.169], [10.491, 0.664, 23.562], [0.21, 4.854, 16.657], [6.987, 2.134, 22.173], [5.236, 4.621, 23.938], [5.242, 7.062, 23.989], [5.236, 8.774, 20.292], [5.243, 9.871, 23.935], [8.674, 0.835, 20.152], [9.379, 4.014, 17.877], [8.618, 8.733, 20.212], [3.582, 10.26, 19.862], [1.276, 4.381, 18.273], [10.423, 4.776, 19.838], [10.488, 4.662, 21.981], [10.486, 7.385, 22.176], [10.496, 9.913, 21.977], [7.612, 0.586, 17.85], [1.744, 9.868, 23.932], [5.239, 7.405, 18.643], [3.489, 4.662, 21.983], [3.372, 4.985, 19.91], [10.489, 2.136, 22.175], [6.974, 4.839, 19.834], [1.938, 8.816, 20.282], [3.489, 7.383, 22.179], [8.737, 4.621, 23.937], [6.967, 6.269, 18.285], [6.994, 7.381, 22.17], [1.901, 2.392, 18.655], [8.576, 7.564, 18.524], [1.42, 6.15, 20.122], [1.743, 1.81, 23.985], [3.492, 0.664, 23.56], [1.674, 7.592, 18.718], [8.735, 7.066, 23.996], [9.724, 4.372, 15.01], [4.758, 2.396, 13.965], [3.661, 3.642, 18.436], [3.495, 9.908, 21.978], [6.99, 5.915, 23.565], [8.738, 3.251, 22.464], [5.18, 3.52, 20.362], [3.335, 7.874, 14.448], [4.573, 7.277, 16.489], [10.461, 8.402, 14.669], [6.988, 0.666, 23.564], [8.739, 8.501, 22.461], [5.403, 0.873, 19.824], [1.737, 4.618, 23.937], [8.743, 9.874, 23.929], [10.398, 6.67, 17.597], [8.58, 2.221, 18.586], [1.739, 8.499, 22.461], [1.808, 0.843, 20.143], [0.339, 0.23, 15.93], [7.125, 0.969, 15.27], [5.237, 1.814, 23.991], [5.238, 3.254, 22.463], [5.242, 8.499, 22.462], [1.733, 7.06, 23.991], [6.99, 9.911, 21.98], [10.485, 5.914, 23.567], [7.029, 10.12, 19.746], [1.75, 3.49, 20.404], [1.74, 3.252, 22.461], [3.486, 5.913, 23.568], [8.807, 8.713, 16.766], [8.737, 1.814, 23.991], [6.99, 4.659, 21.982], [0.017, 10.433, 19.93], [8.75, 3.474, 20.33], [6.8, 3.279, 18.516], [5.307, 1.244, 15.35], [2.139, 5.691, 15.931], [3.753, 8.909, 16.311], [7.328, 9.863, 16.098], [5.241, 5.986, 20.101], [0.103, 9.057, 18.48], [5.058, 2.427, 18.668], [1.901, 8.399, 16.688], [8.851, 6.027, 19.907], [3.234, 0.344, 15.429], [5.43, 9.804, 15.953], [3.784, 9.044, 18.19], [1.673, 1.283, 15.309], [0.118, 8.916, 16.379], [6.796, 8.752, 18.219], [9.458, 7.772, 12.448], [4.757, 4.131, 13.529], [1.424, 1.8, 13.731], [3.186, 5.184, 13.499], [5.209, 2.21, 16.764], [1.596, 2.71, 16.395], [3.526, 6.218, 14.993], [3.47, 1.177, 18.351], [0.029, 1.539, 18.503], [3.364, 6.512, 18.56]]}, "structure_after_r2SCAN": {"cell_angstrom": [10.5, 10.5, 29.0], "elements": "Si O O O O Si Si O O O Si O Si O O Si Si O Si Si O O O O O O O Si O O Si O O O O O O O Si O Si Si O O Si O Si O O O O Si O O O O Si O O O Si O O Si O O Si O O Si Si Si O Hf Hf O O O O O O O O Hf O Hf O O O O O Hf O Hf O Hf O O O O O Hf Hf O O Hf Hf O O O O O Hf Hf O O O O Hf Hf O O O O Hf Hf O O O O Hf Hf O O Hf Hf O Hf Hf O O O Hf O O Ti O Ti Ti O O Ti O O O O O Mo Ti O O Ti O O O O Mo O O O", "tags": "00000101101101110010101010110010110000110110010101101101111000011010010022122212111111222121212112212111221211122211112212211211122222211221221111111111111111111111111111", "positions_angstrom": [[2.89, 8.423, 5.579], [7.888, 6.806, 5.927], [8.286, 2.009, 6.906], [9.665, 8.575, 5.431], [4.387, 8.602, 5.004], [9.191, 1.194, 12.309], [6.776, 9.222, 8.461], [4.19, 3.503, 9.578], [5.325, 5.079, 14.949], [8.072, 8.752, 7.597], [9.433, 8.856, 13.6], [9.783, 3.634, 9.589], [1.938, 3.24, 6.646], [7.239, 10.434, 9.406], [5.767, 4.551, 12.006], [9.209, 5.15, 9.622], [1.843, 8.073, 8.12], [3.144, 2.26, 6.167], [7.087, 5.496, 11.879], [1.388, 6.0, 6.121], [5.869, 1.814, 10.371], [4.971, 0.527, 5.414], [8.05, 8.928, 14.438], [1.742, 9.541, 5.222], [7.849, 5.145, 10.505], [8.966, 5.626, 8.116], [7.98, 5.03, 13.169], [9.388, 4.231, 13.46], [0.643, 9.047, 7.579], [0.4, 2.81, 6.342], [0.117, 2.246, 9.781], [2.182, 4.626, 5.883], [4.183, 7.376, 11.122], [10.464, 5.102, 12.6], [7.006, 9.18, 5.169], [5.868, 2.868, 5.858], [1.496, 6.551, 7.652], [10.315, 5.756, 5.823], [10.567, 6.551, 11.869], [6.206, 8.037, 9.439], [8.16, 8.385, 6.002], [6.594, 0.428, 10.816], [9.26, 2.651, 13.052], [10.125, 0.452, 5.951], [8.85, 5.644, 6.492], [1.6, 2.724, 10.411], [0.329, 9.528, 6.041], [2.176, 8.024, 9.669], [4.987, 1.571, 7.918], [10.018, 1.312, 10.937], [1.621, 7.025, 11.955], [9.874, 1.693, 6.923], [10.195, 6.244, 10.312], [5.719, 9.642, 11.391], [2.157, 7.042, 5.144], [6.623, 7.064, 11.878], [5.666, 8.039, 10.972], [2.578, 5.349, 10.204], [7.647, 0.842, 11.95], [5.635, 9.435, 7.334], [4.702, 1.822, 6.325], [6.578, 3.609, 8.22], [3.113, 8.473, 7.196], [2.682, 6.895, 10.735], [9.767, 10.384, 13.092], [1.97, 3.516, 8.231], [2.607, 3.806, 9.675], [10.328, 1.296, 8.408], [8.047, 4.34, 6.028], [5.459, 2.658, 9.041], [7.188, 3.207, 6.75], [5.518, 9.542, 5.72], [3.721, 2.055, 22.114], [10.72, 0.584, 23.508], [0.428, 4.782, 16.61], [7.216, 2.054, 22.119], [5.465, 4.542, 23.884], [5.471, 6.983, 23.935], [5.467, 8.695, 20.237], [5.472, 9.791, 23.881], [8.893, 0.762, 20.112], [9.614, 3.931, 17.842], [8.863, 8.656, 20.138], [3.809, 10.176, 19.806], [1.503, 4.304, 18.222], [10.643, 4.692, 19.789], [10.717, 4.582, 21.927], [10.715, 7.306, 22.122], [10.726, 9.834, 21.923], [7.853, 0.491, 17.806], [1.973, 9.789, 23.878], [5.459, 7.322, 18.604], [3.718, 4.583, 21.929], [3.583, 4.906, 19.856], [10.718, 2.057, 22.121], [7.203, 4.757, 19.781], [2.172, 8.735, 20.23], [3.718, 7.304, 22.125], [8.966, 4.542, 23.883], [7.183, 6.181, 18.24], [7.223, 7.302, 22.116], [2.122, 2.311, 18.6], [8.789, 7.472, 18.465], [1.629, 6.072, 20.067], [1.972, 1.73, 23.931], [3.721, 0.584, 23.506], [1.882, 7.515, 18.672], [8.964, 6.986, 23.942], [9.876, 4.339, 14.987], [4.955, 2.279, 13.929], [3.892, 3.572, 18.382], [3.724, 9.828, 21.924], [7.219, 5.836, 23.511], [8.967, 3.172, 22.41], [5.409, 3.427, 20.307], [3.562, 7.782, 14.422], [4.788, 7.172, 16.453], [10.654, 8.375, 14.594], [7.217, 0.586, 23.51], [8.968, 8.422, 22.407], [5.642, 0.784, 19.76], [1.966, 4.538, 23.883], [8.972, 9.795, 23.875], [10.616, 6.588, 17.554], [8.812, 2.14, 18.541], [1.968, 8.42, 22.407], [2.035, 0.765, 20.089], [0.54, 0.177, 15.856], [7.347, 0.862, 15.224], [5.466, 1.735, 23.937], [5.468, 3.174, 22.409], [5.471, 8.42, 22.408], [1.962, 6.981, 23.937], [7.219, 9.832, 21.926], [10.714, 5.834, 23.513], [7.263, 10.037, 19.699], [1.976, 3.412, 20.347], [1.969, 3.172, 22.407], [3.716, 5.834, 23.514], [9.054, 8.638, 16.727], [8.966, 1.735, 23.936], [7.22, 4.58, 21.928], [0.243, 10.357, 19.876], [8.98, 3.391, 20.277], [7.036, 3.199, 18.47], [5.529, 1.14, 15.314], [2.35, 5.602, 15.925], [3.973, 8.811, 16.239], [7.542, 9.775, 16.092], [5.466, 5.894, 20.049], [0.364, 9.008, 18.412], [5.285, 2.347, 18.629], [2.118, 8.314, 16.628], [9.07, 5.945, 19.848], [3.451, 0.257, 15.383], [5.649, 9.71, 15.932], [4.008, 8.976, 18.121], [1.898, 1.205, 15.251], [0.348, 8.855, 16.312], [7.027, 8.663, 18.159], [9.557, 7.716, 12.418], [4.932, 4.022, 13.508], [1.647, 1.76, 13.687], [3.362, 5.054, 13.508], [5.455, 2.11, 16.718], [1.829, 2.627, 16.34], [3.733, 6.122, 14.974], [3.701, 1.111, 18.316], [0.253, 1.453, 18.45], [3.581, 6.452, 18.543]]}, "run_times": ["melt and quench of 2 cells with the learned potential PET-MAD, 64 runs (170 atoms): 2,052 to 5,872 s each on 4 vCPUs (AMD EPYC, Intel Xeon).", "r²SCAN relaxation, 127 runs (170 atoms): 117 to 719 s each on 16 vCPUs (AMD EPYC, Intel Xeon).", "HSE06 single point, 4 runs (170 atoms): 478 to 1,026 s each on 16 vCPUs (AMD EPYC, Intel Xeon)."]}